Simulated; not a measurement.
{"property": "capture of carriers at a defect's level", "host": "α-Al₂O₃", "formula": "Al2O3", "space_group": "R-3c", "defect": "F on a site of O next to Zr on a site of Al", "symbol": "F_O–Zr_Al", "level": "(+2/+1)", "series": ["Capture at the levels of F_O–Zr_Al in α-Al₂O₃", "Capture at the (+2/+1) level of F_O in α-Al₂O₃, alone and with a neighbouring defect", "Capture at the (+2/+1) level of Zr_Al in α-Al₂O₃, alone and with a neighbouring defect"], "method": "Every value is calculated by DFT, and not measured, in our plane-wave PAW DFT code. Each is under its method's name: the screened hybrid HSE06; DD-r²SCAN, which is r²SCAN with a share of 1/ε∞ = 0.322 of unscreened exact exchange; the middle-range hybrid HISS; or plain r²SCAN, whose gap is too narrow. The cell has 190 sites, on r²SCAN's lattice, with one mean-value k-point and smooth cutoffs centred on 510 eV (HSE06 and HISS) and 570 eV (DD-r²SCAN and r²SCAN). Each charge's start came from a search of many sites, shapes and spins in r²SCAN and HSE06, on an earlier build. HSE06 relaxed those starts. To find two states that a downhill path joins, one charge's structure is then given the other charge and relaxed. Each method relaxed both states at those spins, and followed each along the line through the minima, with closed shells kept unpolarised. Lower electronic states were searched for at both minima's structures, and not at the other points. The points take a looser SCF tolerance than the default, which moved a test's energy by under 0.2 meV. Where the carrier leaves its orbital on the defect, the difference of the two curves is extended as a straight line. Levels have Kumagai and Oba's correction (Phys. Rev. B 89, 195205), and count from that method's own band edges. The ions beyond the cell are added, as a second vibration that a point charge displaces, to the relaxation energies, Huang–Rhys factors, light, barriers and cross-sections. Cross-sections follow Alkauskas, Yan and Van de Walle (Phys. Rev. B 90, 075202), on each method's anharmonic curves. All take HSE06's electron–phonon coupling with the bands within 26 meV of the edge, uncorrected for the cell's charge, and a point charge's Sommerfeld factor at HSE06's harmonic mean mass. That analysis is by our own code. There is no spin–orbit coupling, dispersion term, vibrational entropy or narrowing of the gap by vibrations.", "lab_check": {"result": "This kind missed most of the marks that were set before it was compared with measurements. Only its levels passed. The figures are HSE06's, mostly for Si, Ge and GaN, and no gate oxide or silicon nitride was checked.", "levels": "Passed in HSE06 and DD-r²SCAN, and missed in the other two. 55 of 57 were found, and missed by 0.13 eV on average (10% of the gap), and by up to 0.67. DD-r²SCAN's missed by 0.13, HISS's by 0.18 and r²SCAN's by 0.28. Differences within a host missed by 0.14 eV, which is 90% of their mean size, though those over 0.2 eV had the right sign in 93% of pairs. The only three in oxides (Ga₂O₃ and ZnO) were all about 0.4 eV too shallow (34 to 71% of their depth). HSE06's gaps of GaN and AlN are 8% too narrow, and the other hybrids' 5 to 16% too wide. Oxides' gaps may be further off.", "relaxation_energies": "Missed. 20 were too large by 0.17 eV on average (53% of the measured mean), as an offset and not a factor, and the other hybrids' were larger still. In GaN about 0.07 eV of that comes from how the measured ones are defined. Changes within a host were good to 28%, and those over 0.1 eV had the right sign in 96% of pairs. Ten phonon energies were 37% too low, largely as they leave out the ions beyond the cell.", "light": "Missed. All 16 energies were too low, by 0.45 eV on average (17%; DD-r²SCAN's missed by 12% and HISS's by 11%) and by up to 1.3 in ZnO, though changes over 0.2 eV within a host all had the right sign. Ten widths in GaN were within 11% on average, but their order was unreliable.", "cross_sections": "Missed badly. 30 of 44 got a value. The 16 that release under three times their relaxation energy were off by a median factor of 10, and by up to 10⁵. The other 14 were off by a median factor of about 6,000, and by up to 10¹⁰ or more, nearly all too low, as were all 7 at attractive centres.", "barriers": "Missed. The cross-sections' own had a value for only 11, which missed by 0.02 eV on average, or as much as their size. Of the 16 classical barriers on the curves, 8 were under 0.1 eV, and the rest were 0.12 to 2.3 eV. So a high barrier or a small cross-section here doesn't show that the real capture is slow."}, "known_error": "A random sample, of 69 levels of 25 defects, was repeated in HSE06 in a cell about twice as large, at one k-point. In gaps over 2 eV the levels moved by 0.3% of the gap on average, the relaxation energies by 1.5% of their mean and the barriers by 5% of theirs. In narrower gaps those were 1.3%, 7% and 27%, the last mostly in a few cases. Cross-sections typically moved under twofold, but at worst by over 10⁵ (in Ge). By the later, fuller set of those repeats, about one in nine distances between the minima, and one in seven Huang–Rhys factors, moved by 10% or more. Searching 26 crossings in all coordinates changed their barriers by about 20% of their mean, and lowered 5 by over 0.1 eV. In a small cell, VASP's HSE06 repeated 172 sums of the two relaxation energies to 0.3% of their mean in the wider gaps, and to 0.5% in the narrower. In one more it ended in another electronic state, and was 55% higher. A barrier that rests on an extended curve is rough. Searching 61 defects again, with three times the random moves, found a lower state at 7 of their 183 stable charges (4%).", "definitions": "Q is the mass-weighted distance along the straight line from the higher charge's minimum (x = 0) to the lower's (x = 1). A charge's relaxation energy is its energy at the other's structure above its own minimum. Its phonon energy is from the cell's curvature along Q about that minimum, and its Huang–Rhys factor counts the phonons in its relaxation. A barrier on the curves is the least classical energy at which the two states meet, with the carrier at its band's edge. Tunnelling or a crossing off the line can make a real activation energy far lower, and a repulsive centre's field adds to it. Marcus's is (released − λ)²/4λ, for the mean relaxation energy λ, where the two are within twofold. A capture is inverted if it releases more than the final charge's relaxation energy. Light's energies are vertical ones, between the level and that band's edge. They're given where they lie in the gap and both charges keep the carrier on the defect, and don't show that it glows. A width is at half height, for a Gaussian. It takes one vibration along the line for all those in the cell, and so is narrower than they would give wherever soft and stiff ones both take part. A cross-section is for direct capture by many phonons alone, into one final structure, and is the coefficient over √(3kT/m), with the density-of-states mass. It leaves out capture through excited or hydrogen-like states, other vibrations, Auger capture and light, so a real one can be far larger. The carrier is taken to be in its band, though many oxides trap holes by themselves. A host's atom between the sites, with an empty site beside it, has sometimes just swung aside by about 1 Å, with its bonds whole. A small v is a vacancy.", "notes_with_values_in_HSE06_unless_they_name_another_method": ["Some of these results are doubtful; see the notes after them."], "band_gap_eV": {"HSE06": 8.11, "DD-r²SCAN": 10.15, "HISS": 9.45, "r²SCAN": 7.15}, "level_above_valence_band_eV": {"HSE06": 5.51, "DD-r²SCAN": 6.47, "HISS": 6.06, "r²SCAN": 4.78}, "distance_between_the_minima_u½Å": {"HSE06": 1.45, "DD-r²SCAN": 1.45, "HISS": 1.42, "r²SCAN": 1.48}, "longest_move_of_an_atom_Å": {"HSE06": 0.11, "DD-r²SCAN": 0.11, "HISS": 0.11, "r²SCAN": 0.11}, "part_of_each_relaxation_energy_from_ions_beyond_the_cell_eV": 0.39, "states": [{"charge": 2, "net_spin_μB": 0, "structure_in_HSE06": "One F lies on a 4-fold site of O, with 3 Al at 1.96 to 2.24 Å and 1 Zr at 2.29 Å. One Zr lies on a 6-fold site of Al, with 5 O at 1.92 to 2.14 Å and 1 F at 2.29 Å. Those two atoms are 2.29 Å apart.", "relaxation_energy_eV": {"HSE06": 1.26, "DD-r²SCAN": 1.33, "HISS": 1.32, "r²SCAN": 1.23}, "phonon_energy_meV": {"HSE06": 60, "DD-r²SCAN": 62, "HISS": 63, "r²SCAN": 58}, "Huang_Rhys_factor": {"HSE06": 18.0, "DD-r²SCAN": 19.0, "HISS": 18.0, "r²SCAN": 18.0}}, {"charge": 1, "net_spin_μB": 1, "structure_in_HSE06": "One F lies on a 4-fold site of O, with 3 Al at 1.89 to 2.30 Å and 1 Zr at 2.29 Å. One Zr lies on a 6-fold site of Al, with 5 O at 2.00 to 2.18 Å and 1 F at 2.29 Å. Those two atoms are 2.29 Å apart.", "relaxation_energy_eV": {"HSE06": 1.26, "DD-r²SCAN": 1.34, "HISS": 1.33, "r²SCAN": 1.23}, "phonon_energy_meV": {"HSE06": 59, "DD-r²SCAN": 61, "HISS": 62, "r²SCAN": 57}, "Huang_Rhys_factor": {"HSE06": 18.0, "DD-r²SCAN": 19.0, "HISS": 19.0, "r²SCAN": 18.0}}], "electron_capture": {"reaction": "F_O–Zr_Al(+2) + e⁻ → F_O–Zr_Al(+1)", "centre": "attractive", "energy_released_eV": {"HSE06": 2.6, "DD-r²SCAN": 3.68, "HISS": 3.38, "r²SCAN": 2.37}, "barrier_rests_on_an_extended_curve_in": "HSE06, DD-r²SCAN, HISS and r²SCAN", "Marcus's_barrier_eV": {"HSE06": 0.36, "DD-r²SCAN": 1.03, "HISS": 0.8, "r²SCAN": 0.26}, "emitted_light_eV": {"HSE06": 1.34, "DD-r²SCAN": 2.34, "HISS": 2.05, "r²SCAN": 1.14}, "its_width_at_0_K_eV": {"HSE06": 0.7, "DD-r²SCAN": 0.73, "HISS": 0.73, "r²SCAN": 0.69}, "absorbed_light_that_frees_the_carrier_eV": {"HSE06": 3.87, "DD-r²SCAN": 5.01, "HISS": 4.7, "r²SCAN": 3.61}, "doubts_on_the_cross_section": "An attractive centre often captures much faster through its hydrogen-like states.", "direct_multiphonon_cross_section_at_300_K_cm²": {"HSE06": 1.2e-16, "DD-r²SCAN": 4.4e-21, "HISS": 1.3e-19, "r²SCAN": 6.8e-16}, "its_range_among_the_hybrids_in_decades": 4.4, "in_HSE06": {"coupling_eV_per_u½Å": 0.046, "coupling_taken_at": "F_O–Zr_Al(+1)", "Sommerfeld_factor_at_300_K": 20.0, "coefficient_at_300_K_cm³_per_s": 2.3e-09, "cross_section_cm²": {"150 K": 1.5e-16, "450 K": 1.8e-16}, "its_activation_energy_near_300_K_eV": 0.01}}, "hole_capture": {"reaction": "F_O–Zr_Al(+1) + h⁺ → F_O–Zr_Al(+2)", "centre": "repulsive", "energy_released_eV": {"HSE06": 5.51, "DD-r²SCAN": 6.47, "HISS": 6.06, "r²SCAN": 4.78}, "barrier_on_the_curves_eV": {"HSE06": "over 2.5", "DD-r²SCAN": "over 2.5", "HISS": "over 2.5", "r²SCAN": "over 2.5"}, "Marcus's_barrier_eV": {"HSE06": "over 2.5", "DD-r²SCAN": "over 2.5", "HISS": "over 2.5", "r²SCAN": "over 2.5"}, "emitted_light_eV": {"HSE06": 4.25, "DD-r²SCAN": 5.14, "HISS": 4.74, "r²SCAN": 3.54}, "its_width_at_0_K_eV": {"HSE06": 0.71, "DD-r²SCAN": 0.73, "HISS": 0.74, "r²SCAN": 0.7}, "absorbed_light_that_frees_the_carrier_eV": {"HSE06": 6.77, "DD-r²SCAN": 7.81, "HISS": 7.39, "r²SCAN": 6.01}, "doubts_on_the_cross_section": "In HSE06 the capture releases over three times its relaxation energy, where one vibration gives far too little, and other routes usually take over.", "direct_multiphonon_cross_section_at_300_K_cm²": {"HSE06": "under 1e-24", "DD-r²SCAN": "under 1e-24", "HISS": "under 1e-24", "r²SCAN": "under 1e-24"}, "in_HSE06": {"coupling_eV_per_u½Å": 0.012, "coupling_taken_at": "F_O–Zr_Al(+2)", "Sommerfeld_factor_at_300_K": 0.0013}}, "agreement_between_methods": {"the_level_lies": {"in the gap's upper half": "HSE06, DD-r²SCAN, HISS and r²SCAN"}, "the_lower_barrier_on_the_curves_is": {"the electron's": "HSE06, DD-r²SCAN, HISS and r²SCAN"}, "the_electron's_capture_is": {"inverted": "HSE06, DD-r²SCAN, HISS and r²SCAN"}, "the_hole's_capture_is": {"inverted": "HSE06, DD-r²SCAN, HISS and r²SCAN"}, "range_of_λ_among_the_hybrids_as_percent_of_its_mean": 5}, "atoms_in_HSE06": {"orbital_that_takes_the_carrier": "By Löwdin's projections at x = 0.5 and one k-point, which can make like atoms differ, it has 82% on Zr1 (mostly d), and 0% on the half of the atoms that is furthest from the defect.", "bonds_and_near_distances_that_change_most_Å_from_+2_to_+1": ["O1–Zr1 1.915 → 2.035", "O2–Zr1 1.969 → 2.060", "O2–Al5 1.978 → 1.890", "Al4–O1 2.032 → 1.958", "Al1–F1 1.964 → 1.894", "O4–Al4 1.956 → 1.886"], "columns": "atom | place at x = 0, in Å from the defect's middle | move to x = 1, in Å | moments at x = 0 and 1, in μB | Bader charges likewise", "nearest_atoms": ["F1 | -0.41 -0.74 0.77 | -0.07 -0.06 0.02 | 0.00 0.03 | -0.92 -0.93", "Zr1 | 0.41 0.74 -0.77 | 0.00 -0.09 0.05 | 0.00 0.70 | 2.70 2.19", "O1 | 1.38 2.26 -1.44 | 0.04 0.02 0.00 | 0.00 0.05 | -1.55 -1.64", "Al1 | -2.14 -0.73 1.71 | 0.00 0.00 0.00 | 0.00 0.00 | 2.59 2.59", "O2 | -1.46 0.74 -1.39 | -0.07 0.06 -0.03 | 0.00 0.04 | -1.58 -1.65", "O3 | 1.17 -0.98 -1.40 | 0.03 -0.06 -0.03 | 0.00 0.01 | -1.58 -1.62", "Al2 | 0.41 -2.28 -0.14 | 0.00 0.00 -0.01 | 0.00 0.01 | 2.59 2.59", "O4 | 1.81 0.69 0.81 | 0.08 0.04 0.06 | 0.00 0.04 | -1.62 -1.67", "O5 | -0.41 1.89 0.82 | -0.01 0.01 0.02 | 0.00 0.00 | -1.62 -1.65", "Al3 | 0.40 0.76 2.23 | 0.02 0.01 -0.03 | 0.00 0.01 | 2.58 2.58", "Al4 | 2.84 2.11 -0.04 | -0.05 -0.01 -0.01 | 0.00 0.02 | 2.59 2.59", "Al5 | -2.07 2.05 -2.74 | 0.01 0.00 0.01 | 0.00 0.01 | 2.59 2.59"]}, "curves_in_HSE06": {"columns": "x | Q in u½Å | the cell's energy in eV above its own minimum, of F_O–Zr_Al(+2) | of F_O–Zr_Al(+1). Brackets mark a point that the curve leaves out, as one charge's electrons are changing their state there or before it, and a dash one that wasn't obtained.", "points": ["-1.64 | -2.37 | 2.611 | –", "-1.22 | -1.76 | 1.409 | –", "-0.81 | -1.17 | 0.608 | –", "-0.40 | -0.58 | 0.145 | (1.577)", "0.00 | 0.00 | 0.000 | 0.867", "0.25 | 0.36 | 0.056 | 0.492", "0.50 | 0.72 | 0.222 | 0.219", "0.75 | 1.09 | 0.494 | 0.055", "1.00 | 1.45 | 0.869 | 0.000", "1.40 | 2.03 | 1.679 | 0.139", "1.83 | 2.65 | 2.833 | 0.597", "2.28 | 3.30 | 4.308 | 1.397", "2.75 | 3.98 | 6.173 | 2.596"]}, "host_crystal": {"primitive_cell_Å": ["-4.7596 0.0000 0.0000", "2.3798 -4.1219 0.0000", "-2.3798 1.3740 4.3321"], "supercell_matrix": [[-2, -3, -1], [0, 2, -1], [3, 0, -1]], "nearest_image_Å": 12.7, "means_over_directions_in_r²SCAN": {"optical_permittivity": 3.1, "static_permittivity": 10.1, "mean_longitudinal_optical_phonon_meV": 108}, "masses_of_one_band_and_valley_in_HSE06": {"electron": {"density_of_states": 0.38, "harmonic_mean": 0.38}, "hole": {"density_of_states": 2.1, "harmonic_mean": 0.9}}}, "notes_on_the_results": {"notes_with_values_in_HSE06_unless_they_name_another_method": ["This F_O–Zr_Al(+1) lies 0.06 eV above the lowest that was found at that charge. The level between the two charges' lowest states is at 5.45 eV from the valence band's edge.", "In the search for starts this pair at +2 lay above its separated parts at every Fermi level, so there it isn't bound, and would last only while they can't move.", "When the lowest F_O–Zr_Al(+1) was given a hole, it relaxed to a state 0.31 eV above the lowest F_O–Zr_Al(+2)."]}, "run_times": ["HSE06 relaxation and search for lower electronic states in our DFT code, 4 runs (190 atoms): 19 to 41 s each on one H100.", "HSE06 in our DFT code: both charges' relaxations, the points of both curves, and the searches for lower electronic states (190 atoms): 226 s on one H100.", "HSE06 relaxation of the perfect supercell, and band edges in the primitive cell, in our DFT code (190 atoms): 22 s on one H200.", "HSE06 electron–phonon couplings with the band edges in our DFT code (190 atoms): 113 s on one H100.", "DD-r²SCAN in our DFT code: both charges' relaxations, the points of both curves, and the searches for lower electronic states (190 atoms): 275 s on one H100.", "DD-r²SCAN relaxation of the perfect supercell, and band edges in the primitive cell, in our DFT code (190 atoms): 15 s on one H100.", "HISS in our DFT code: both charges' relaxations, the points of both curves, and the searches for lower electronic states (190 atoms): 264 s on one H100.", "HISS relaxation of the perfect supercell, and band edges in the primitive cell, in our DFT code (190 atoms): 28 s on one H200.", "r²SCAN in our DFT code: both charges' relaxations, the points of both curves, and the searches for lower electronic states (190 atoms): 753 s on 32 vCPUs (AMD EPYC 9755).", "r²SCAN relaxation of the perfect supercell, and band edges in the primitive cell, in our DFT code (190 atoms): 20 s on 32 vCPUs (Intel Xeon)."]}